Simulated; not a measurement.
{"step": "Mo(NH3)* → Mo* + NH3*", "face": "β-Mo₂N(001)", "about": "Part of a network of reactions for the thermal atomic layer deposition of Mo2N on itself. The slab was cut from the crystal at rev-vdW-DF2's lattice (a = 4.244, c = 7.987 Å), and is 10.3 Å thick, with its lowest 67% of atoms held and Mo and N outermost. In rev-vdW-DF2 it had the lowest surface energy of 12 endings with the film's own formula, of 8 low-index faces that aren't polar, each in its smallest cell. In rev-vdW-DF2's tests of this slab with Cl, CO and an adatom, a finer k-mesh than the energies' moved an energy of adsorption by up to 0.03 eV (1.3%), a wider cell (where the site was the same) by 0.01 eV (0.4%), and more held layers by 0.01 eV (0.6%), where the percentages are of those energies' mean size. In rev-vdW-DF2 3.5% of the bulk crystal's phonon modes are imaginary, down to 125i cm⁻¹, so it may distort, though this slab didn't. By that functional's static energies this ending would take up more N wherever the film is stable, so a lone fragment here binds to a face that would probably be partly covered. Vibrations are taken on a rigid slab, so by the reduced mass the stretch of a bond to one of its N, other than H's, can be a quarter or more too low. The film is taken to be this form of the crystal, though it may grow in another, or be amorphous.", "method": "Plane-wave PAW DFT in our DFT code. rev-vdW-DF2 made the structures and vibrations, from starts that learned potentials proposed, and r²SCAN+rVV10, optB88-vdW and RPBE are single points on those structures. optB88-vdW is close kin to rev-vdW-DF2, so their agreement shows little, and RPBE has no dispersion, so it binds large fragments too weakly. A star marks what is adsorbed. Each fragment is alone in its cell on a clean face, where a film that grows is crowded and rough. Energies are electronic, with no zero-point energy unless they say so. The slab is Mo72N36, with its lowest 72 atoms held, in a cell of 1.08 nm² by 27.5 Å, with a dipole correction. Its k-mesh is 2×2 shifted for structures and 3×3 shifted for energies, which are extrapolated from a Gaussian smearing of 0.2 eV. Each energy had a search for lower electronic states. rev-vdW-DF2's also tested for a magnet, and the other methods have spin only where it found one. Wavenumbers are with the slab held still, so by the reduced mass the stretch of a bond to one of its atoms is too low, by up to about half where that atom is much the lighter. Reactants and products are each at their lowest found, and apart, from runs that aren't among those timed here. Atoms count as bonded within 1.22 times the sum of their covalent radii plus 0.1 Å, and hollows of different stacking aren't told apart.", "search": "The learned potential PET-MAD began 18 scans and 40 guesses with the bonds half made, and refined the lowest, which it also tried at 24 other places. Another learned potential climbed from 32 copies of the lowest tops. DFT tried 3 of the lowest paths, and a lower one may exist. Moves between sites and conformers are taken to be faster than the step. One calculator jumped between all these structures, which is the likely cause of any warning on its trajectory's energy.", "known_errors": ["Against 15 barriers of small molecules on Ru, Rh, Ir and NiAl, derived from measurements (three are those of functionals that match molecular beams, one of them RPBE), the mean absolute error was 0.41 eV (46% of the mean size) in rev-vdW-DF2, 0.50 (55%) in r²SCAN+rVV10, 0.35 (39%) in optB88-vdW and 0.16 (18%) in RPBE. On average rev-vdW-DF2 put the 7 from the gas 0.56 eV (77%) too low, the 5 splittings on the surface 0.29 eV (31%) too low and the 3 recombinations 0.28 eV (22%) too high. In rev-vdW-DF2, 29 differences between them of over 0.2 eV (0.87 on average) were 58% off, and 86% had the right sign. So rev-vdW-DF2 missed our pass mark (0.2 eV and 25%, with differences under 50% off and 85% right in sign). RPBE met it. Trends between faces are barely tested. No measured case had a halogen, a precursor or a large ligand, or was on Mo or a silicide.", "In all 26 whole reactions that were checked against tabulated enthalpies (of metal halides, carbonyls and RuO₄), all four methods put the way from the gaseous precursor to the film too far uphill, by a mean 1.6 to 1.9 eV a molecule (47% to 57% of the mean size). Their spread doesn't show this error, and how it's shared among the steps is unknown.", "A random 162 steps were searched again on PET-MAD alone, about three times as hard and from another seed. In rev-vdW-DF2 its top was over 0.1 eV lower (about 14% of a typical barrier) in 24, and that much higher in 11. Only 10 of the lower ones were converged saddles that lead to the products, and those were at most 0.5 eV lower.", "As a test of the program alone, VASP made r²SCAN+rVV10 single points on the same structures for 1099 steps of smaller fragments without spin. Its barriers differed from our DFT code's by a mean 0.004 eV (0.6% of their mean size), and by at most 0.03."], "outcome": "The top is a saddle that was converged on DFT's forces, with a negative curvature along its mode. DFT relaxations from its two sides gave the structures before and after it. Those could stop at 0.05 eV/Å, so either may be a shelf and no true minimum.", "top_above_the_reactants_eV": {"rev-vdW-DF2": 0.75, "r²SCAN+rVV10": 0.75, "optB88-vdW": 0.75, "RPBE": 0.92, "range": "0.17 eV, 21% of their mean size (0.00 eV without RPBE)"}, "reaction_energy_eV": {"rev-vdW-DF2": 0.13, "r²SCAN+rVV10": 0.21, "optB88-vdW": 0.1, "RPBE": 0.28, "range": "0.18 eV, 100% of their mean size (0.11 eV without RPBE)", "signs": "agree"}, "rates": {"about": "By transition-state theory, at kT/h over the highest in free energy of the top and the two sides, with no tunnelling, diffusion or count of equivalent paths. Where two fragments meet, a constant is per site, and is to be multiplied by both coverages. The adsorbate's atoms vibrate harmonically on a rigid slab, with imaginary modes and those under 50 cm⁻¹ raised to that, which understates the entropy of what is loosely bound.", "°C": [200, 300, 400], "forward": {"rev-vdW-DF2_zero_point_change_to_the_top_eV": -0.04, "rev-vdW-DF2_prefactor_over_the_top_at_300_°C_per_s": "1.1e+12", "log10_rate_constant_per_s": {"rev-vdW-DF2": [4.5, 5.8, 6.8], "r²SCAN+rVV10": [4.5, 5.9, 6.8], "optB88-vdW": [4.4, 5.8, 6.7], "RPBE": [2.7, 4.3, 5.5], "range": [1.8, 1.6, 1.3], "range_without_RPBE": [0.1, 0.1, 0.1]}}, "backward": {"rev-vdW-DF2_zero_point_change_to_the_top_eV": -0.05, "rev-vdW-DF2_prefactor_over_the_top_at_300_°C_per_s": "2.1e+12", "log10_rate_constant_per_s": {"rev-vdW-DF2": [6.3, 7.4, 8.2], "r²SCAN+rVV10": [7.2, 8.1, 8.8], "optB88-vdW": [5.9, 7.0, 7.8], "RPBE": [6.1, 7.2, 8.0], "range": [1.3, 1.1, 1.0], "range_without_RPBE": [1.3, 1.1, 1.0]}}}, "in_rev-vdW-DF2": {"apart": {"Mo(NH3)*": "Mo to 5 Mo", "Mo*": "Mo to 5 Mo", "NH3*": "N to 1 Mo"}, "along_the_path": {"before": {"eV_against_the_top_on_the_structures_mesh": -0.77, "parting_Mo1–N2_Å": 2.25, "bonded": "Mo to 5 Mo"}, "top": {"eV_against_the_top_on_the_structures_mesh": 0.0, "parting_Mo1–N2_Å": 2.62, "bonded": "Mo to 5 Mo; N to 1 Mo"}, "after": {"eV_against_the_top_on_the_structures_mesh": -0.19, "parting_Mo1–N2_Å": 3.1, "bonded": "Mo to 5 Mo; N to 1 Mo"}}, "at_the_top": {"bonds_to_the_slab_Å": {"Mo1–Mo(s)": [2.49, 2.5, 2.55, 2.56, 3.13], "N2–Mo(s)": [2.54]}, "own_bonds_Å": {"Mo1–N2": 2.62, "N2–H3": 1.03, "N2–H4": 1.04, "N2–H5": 1.03}, "bader_charge_e": 0.01, "bader_charges_e": {"Mo1": 0.01, "N2": -1.11, "H3": 0.37, "H4": 0.36, "H5": 0.37}, "work_function_eV": {"clean": 4.15, "with_it": 3.41}, "d_band_centre_of_the_bonded_atoms_when_clean_eV": -0.33, "largest_move_of_a_slab_atom_Å": 0.12, "wavenumbers_cm-1": "167i 73 83 123 158 166 211 395 505 1135 1554 1556 3092 3327 3415", "structure_Å": "Mo1 0.00 0.00 1.10; N2 1.62 -1.67 2.30; H3 0.96 -2.20 2.88; H4 2.31 -2.37 1.95; H5 2.15 -1.01 2.88; Mo(s) -0.08 0.04 -2.03; Mo(s) -1.60 -1.46 -0.25; Mo(s) 1.42 1.55 -0.24; Mo(s) -1.57 1.52 -0.23; Mo(s) 1.47 -1.52 -0.23"}}, "doubts": ["Some of these results are doubtful; see the notes after them."], "notes_on_the_results": {"doubts": ["NH3* had the program's warning on its electronic state: density in vacuum."]}, "run_times": ["a search for a fragment's poses with the learned potential PET-MAD (113 atoms): 372 s on 16 vCPUs (AMD EPYC).", "a search for a step's saddles with the learned potential PET-MAD (113 atoms): 1,043 s on 16 vCPUs (AMD EPYC).", "rev-vdW-DF2 search for a saddle and its ends in our DFT code, with the learned potential PET-MAD choosing the steps, 2 runs (113 atoms): 920 to 1,836 s each on 16 vCPUs (AMD EPYC, Intel Xeon).", "rev-vdW-DF2 relaxation of a slab in our DFT code (108 atoms): 56 s on 16 vCPUs (AMD EPYC).", "rev-vdW-DF2 single point on a slab in our DFT code, with a search for lower electronic states, 3 runs (108 to 113 atoms): 31 to 1,487 s each on 16 vCPUs (AMD EPYC, Intel Xeon).", "r²SCAN+rVV10 single point on a slab in our DFT code, with a search for lower electronic states, 2 runs (108 to 113 atoms): 227 to 267 s each on 16 vCPUs (AMD EPYC).", "optB88-vdW single point on a slab in our DFT code, with a search for lower electronic states, 2 runs (108 to 113 atoms): 88 to 95 s each on 16 vCPUs (AMD EPYC, Intel Xeon).", "RPBE single point on a slab in our DFT code, with a search for lower electronic states, 2 runs (108 to 113 atoms): 122 to 137 s each on 16 vCPUs (Intel Xeon).", "searches for saddles and their ends with a learned potential, and not DFT (113 atoms): 25 s on one shared H100.", "rev-vdW-DF2 force constants of an adsorbate by finite differences in our DFT code (113 atoms): 606 s on 16 vCPUs (AMD EPYC)."]}